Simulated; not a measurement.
{"formula": "Y3BiO3", "space_group": "C2/m", "property": "point defect", "of": {"defect": "Mg on Y's site", "site": ["Y", "4i", 0.1291, 0, 0.9038]}, "method": {"name": "DD-RSH-CAM supercell at one k-point, with the atoms held where r²SCAN left them after a search in PBEsol, and corrected for its size", "program": "VASP 6.6.1, with our DFT code for the band gap and the permittivities, and pydefect 0.10.1 for the correction", "known_error": "Four deep acceptors' levels were 0.4 to 1.2 eV deeper than measured."}, "notes": ["Only the nearest neighbours are listed, so longer bonds may be left out.", "In our tests on nine oxides of Zn, Cd or main-group metals, DD-RSH-CAM's gap was always wider than the measured one, by 0.7 eV on average. So this gap may be too wide, and levels may lie nearer one edge or both than is given."], "caution": "Some of these results are doubtful; see the notes after them.", "values": {"host_band_gap_eV": 0.78, "stable_charges": [0, -1], "transition_levels": [{"charges": "0/-1", "above_valence_band_eV": null, "below_conduction_band_eV": null}]}, "structure": {"cell": {"a": 13.114, "b": 3.897, "c": 11.737, "beta": 118.43}, "sites": [["Y", "4i", 0.1221, 0, 0.4403], ["Y", "4i", 0.1291, 0, 0.9038], ["Y", "4i", 0.3459, 0, 0.795], ["Bi", "4i", 0.3815, 0, 0.3197], ["O", "4i", 0.0623, 0, 0.1911], ["O", "4i", 0.3108, 0, 0.5922], ["O", "4i", 0.3374, 0, 0.9857]], "relaxed_in": "r²SCAN", "starting_structure": "a guess, made by putting other elements into another crystal's structure, and relaxing or resizing it with learned potentials"}, "ground_state": {"method": "r²SCAN", "program": "our DFT code", "energy_above_hull_meV_per_atom": 36, "magnetic_order": "none"}, "notes_on_the_results": {"notes": ["Charges from +1 to −1 were calculated, in a supercell of 70 atoms whose images lie 11.7 Å apart. There, at one mean-value k-point, away from Γ, VASP relaxed ten defect structures with PBEsol, and then, with r²SCAN, the best at each charge that the defect held. A relaxation stops, often at its first step in the second functional, once it is predicted to gain under 4 meV more in the first or 8 meV in the second, and that gain is counted. One that runs out of steps may have up to 50 meV left. The size correction (after Kumagai and Oba) uses a static permittivity of 21 to 29 by axis. Of three sites it is on the one that is lowest at a charge of −1, by 0.20 and 0.48 eV in PBEsol. Its other charges were started only there, and on another site its levels may differ.", "VASP then ran DD-RSH-CAM on two of the defect's structures and on the perfect cell, with the atoms held. Those are the states that were stable in r²SCAN or might become so, and the hybrid hasn't tested any other charge. The valence-band top is the perfect cell's highest level, moved by r²SCAN's step from its k-point to the true top, and the gap of 0.8 eV is DD-RSH-CAM's by our DFT code. These values leave out spin–orbit coupling, which hardly changes the ground state's gap. DD-RSH-CAM's share of exact exchange falls from 100% at short range to 11% at long range, which is the inverse of the crystal's electronic permittivity, and is half way between at 0.4 Å.", "A carrier that is widely spread in r²SCAN isn't shown to be localised in the hybrid. In so small a cell its exchange with itself and the size correction then make its level too deep, so that isn't settled. In our tests such acceptors came out 0.15 to 0.35 eV deeper than measured.", "As the Fermi level rises through the gap, the defect's charge goes from 0 to −1. (0/−1) isn't settled, and came out 0.28 eV above the valence-band top and 0.49 eV below the conduction-band bottom. No positive state was found to be stable in the gap.", "Counting from the valence-band top, the study from r²SCAN's energies, in HSE06's gap of 0.7 eV, has (0/−1) not settled.", "At a charge of −1, it has 3 O at 1.98 to 2.16 Å, where Y had 4 O at 2.21 to 2.43 Å (of which 1 O is now 3.56 Å away), and lies 0.3 Å off the site, and one O atom has moved 0.9 Å away from the defect's site. At a charge of 0, with one unpaired electron, it has 3 O at 1.99 to 2.16 Å, where Y had 4 O at 2.21 to 2.43 Å (of which 1 O is now 3.55 Å away), and lies 0.3 Å off the site, and one O atom has moved 0.9 Å away from the defect's site.", "Not every starting structure settled in the search for a distortion that traps a hole at a charge of −1, so a lower state at a charge of 0 may have been missed.", "The remaining notes are on the crystal's structure and ground state.", "In r²SCAN, a gap as narrow as this crystal's is often half the real one, or less."]}, "run_times": {"this_property": ["Our DFT code, r²SCAN DFPT permittivity and Born charges with their ground state (14 atoms, 108 k-points, 192-point k-mesh for the density and further k-points of its own for the field's response): 2.8 min on 16 vCPUs (AMD EPYC).", "Our DFT code, RPA@r²SCAN dielectric matrix at one q-point with its ground state (14 atoms, 3 k-points, 1,100 empty bands, 150 eV screening cutoff): 25 s on 16 vCPUs (AMD EPYC).", "Our DFT code, DD-RSH-CAM single point (14 atoms, 81 k-points): 4.5 min on 16 vCPUs (AMD EPYC).", "Our DFT code, DD-RSH-CAM's screened stand-in single point with band energies, 2 runs (14 atoms, 81 k-points): 3.8 min (bands at 1 k-point) and 4.0 min (bands at 3 k-points) on 16 vCPUs (AMD EPYC).", "Our DFT code, r²SCAN single point (14 atoms, 36 k-points): 9 s on 4 vCPUs (AMD EPYC).", "Our DFT code, HSE06 single point with band energies, 2 runs (14 atoms, 81 k-points): 3.1 min (bands at 3 k-points) and 4.1 min (bands at 1 k-point) on 16 vCPUs (AMD EPYC).", "Our DFT code, r²SCAN single point with band energies (14 atoms, 100 k-points, bands at 4 k-points): 19 s on 4 vCPUs (AMD EPYC).", "Our DFT code, r²SCAN DFPT Γ-point phonons, permittivity and Born charges with their ground state (14 atoms, 108 k-points, 192-point k-mesh for the density and further k-points of its own for the field's response): 4.4 min on 16 vCPUs (AMD EPYC).", "pydefect, finite-size charge corrections, 10 runs: 2 to 3 s each on 4 vCPUs, summing to 26 s.", "Its runs, timed or not, include those on the perfect crystal, and the semilocal search for the defect's structures."]}}